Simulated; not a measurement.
{"material": "amorphous SiO₂/largely crystalline HfO₂ with an oxide layer of 50% P and 50% Tc", "family": "dipole layers between amorphous silica and largely crystalline hafnia", "design": {"dopant": "P", "codopant": "Tc", "share": 50}, "added_cations_1e14_per_cm2": {"P": 3.63, "Tc": 3.63}, "method": "Learned potentials made this structure. NEP89 quenched the two films, and PET-MAD relaxed them, and then, with every mass set to 25 u, melted the middle of the stack at 5000 K, held it at 3200 K for 4.5 ps, cooled it to 1400 K in 9 ps and then to 100 K, and relaxed it. r²SCAN at 500 eV (PAW, Γ point, dipole correction) then relaxed it for up to 12 steps, towards 0.12 eV/Å. Atoms tagged 0 stayed where the potentials put them, and those tagged 2 moved as one body. The undoped stacks' and crystalline oxides' values were calculated beforehand in the DFT code, with the same PAW files. A threshold shift is the vacuum step of a blank, which is the same stack with a layer of HfO₂, less this stack's. In trials with P alone, no chain of bonds joined the silica to the hafnia in 3 of 16 cells. The shift of such a cell is that of two separate faces with the oxide between them, and not of a bonded gate stack. In trials with Tc alone, no chain of bonds joined the silica to the hafnia in 8 of 11 cells. The shift of such a cell is that of two separate faces with the oxide between them, and not of a bonded gate stack.", "check_against_measurements": "This method missed its check: for six elements, differences between mean shifts were 0.32 V off, where 0.25 was allowed and predicting no change gives 0.44. That supports a large change's direction, and not its size. The other quantities are unchecked. No measured shift was compared for P. No measured shift was compared for Tc.", "limits": "There is no silicon channel, gate metal or fixed charge, and the layer was put at the interface by hand. The potentials have no explicit long-range electrostatics. PET-MAD's energies favour large dipoles more than r²SCAN's do, so it probably exaggerates differences between layers. The slab's free faces can set its gap. The melt's height is fixed by an assumed volume for each oxide, which the added thickness mostly repeats.", "note": "This is one small glass. Its step scatters from glass to glass by 0.6 to 1.2 V, depending on the layer, so only the mean of many is a prediction. A state's shares are as the DFT code divides it among the atoms, and another division would give other shares.", "zero_of_the_shifts": "The blank only adds HfO₂ to HfO₂, which should shift nothing, yet its vacuum step lies 0.26 ± 0.05 V from that of the stack with no layer, for an unknown cause. So the zero of these shifts is unsure by about that much, and those from the blank were mostly more negative than the measured ones.", "r2SCAN": {"vacuum_step_hafnia_less_silica_eV": -0.15, "slab_gap_eV": 0.84, "highest_filled_state_shares": {"O": 0.96, "Si": 0.0, "Hf": 0.04, "P": 0.0, "Tc": 0.0}, "lowest_empty_state_shares": {"O": 0.49, "Si": 0.0, "Hf": 0.02, "P": 0.0, "Tc": 0.49}, "threshold_shift_V": -1.312, "largest_force_left_eV_per_angstrom": 0.076, "dopants": {"P": {"effective_coordination_number": 3.85, "oxygen_bond_angstrom": 1.535, "share_of_its_oxygens_on_Si": 0.31, "share_of_its_oxygens_on_Hf": 0.44}, "Tc": {"effective_coordination_number": 3.92, "oxygen_bond_angstrom": 1.716, "share_of_its_oxygens_on_Si": 0.0, "share_of_its_oxygens_on_Hf": 0.56}}, "Si_O_Si_bridges": 45, "oxygens_on_one_Si": 6, "O_O_bonds": 0}, "structure_from_the_learned_potentials": {"cell_angstrom": [10.5, 10.5, 31.0], "elements": "O Si O O O O O O O O O O O Si Si Si O O Si Si O O O O Si Si O Si Si O Si O Si O O O O Si O Si Si O O O Si O O O O O Si O O O O O O O Si O Si O Si O O Si Si Si Si O O O Hf O O Hf Hf O O O O O O O O O O O O Hf O O O Hf O Hf O O O O O O Hf O Hf O O Hf Hf Hf O O Hf O O O Hf Hf O O O O Hf O Hf Hf O Hf O Hf O Hf O O Hf Hf O O O Hf O O O Hf O O O O P O O O P Tc Tc O O P O O O O O O P O O O O O O O Tc O O Tc", "tags": "01100111000100001100110111110001100100111000001010010110000111100011001111121122222111212221111211212221112211212222112211212122112221122211121211111111111111111111111111111111", "positions_angstrom": [[9.02, 7.674, 5.921], [8.041, 7.867, 11.959], [3.385, 7.498, 10.482], [6.569, 7.898, 8.531], [5.704, 0.952, 7.573], [2.704, 9.161, 12.451], [7.358, 6.423, 12.225], [1.236, 3.17, 11.424], [7.184, 9.766, 5.983], [5.627, 4.313, 5.355], [6.888, 3.154, 7.24], [0.05, 5.419, 12.078], [9.786, 10.264, 5.881], [10.114, 6.482, 6.259], [3.222, 9.884, 6.201], [6.782, 3.162, 5.611], [9.522, 7.876, 12.628], [5.246, 5.149, 15.53], [4.653, 4.762, 6.621], [9.652, 3.538, 5.896], [5.69, 6.006, 10.258], [0.854, 7.469, 10.723], [3.261, 10.345, 7.753], [5.729, 2.613, 9.627], [6.073, 5.545, 11.781], [2.064, 6.815, 9.805], [2.181, 9.742, 9.958], [0.321, 7.013, 12.212], [9.175, 4.836, 8.518], [6.327, 1.685, 5.121], [5.993, 0.391, 6.049], [7.068, 10.172, 9.86], [3.286, 9.041, 10.924], [0.166, 2.249, 5.754], [3.303, 5.57, 6.196], [1.444, 7.128, 13.381], [5.41, 5.811, 7.587], [2.508, 6.942, 6.613], [4.728, 9.744, 10.934], [5.539, 2.621, 11.233], [7.716, 8.848, 9.188], [2.224, 7.022, 8.206], [3.272, 8.268, 6.121], [9.987, 6.098, 7.851], [8.67, 9.215, 6.412], [1.891, 0.118, 5.58], [8.39, 7.975, 10.362], [4.352, 3.371, 7.457], [6.169, 1.228, 11.818], [10.084, 5.055, 5.449], [0.534, 0.724, 6.283], [9.868, 4.314, 9.868], [1.067, 7.062, 5.902], [3.947, 2.708, 11.577], [6.308, 3.927, 11.789], [8.748, 9.251, 8.033], [8.274, 3.358, 5.04], [9.363, 3.619, 7.479], [5.638, 2.512, 8.046], [2.515, 1.717, 9.653], [6.255, 10.197, 11.264], [4.927, 5.818, 12.893], [0.624, 4.532, 10.854], [4.597, 10.316, 5.481], [0.81, 0.624, 7.913], [6.348, 6.304, 8.786], [2.469, 2.172, 11.214], [4.311, 5.745, 14.381], [2.168, 0.381, 8.803], [7.698, 5.417, 8.782], [5.149, 6.182, 20.984], [1.886, 5.228, 10.074], [8.552, 2.043, 18.576], [5.4, 0.552, 15.833], [7.323, 0.95, 22.18], [2.0, 0.861, 25.528], [1.882, 9.954, 21.861], [2.733, 2.275, 19.683], [3.749, 7.26, 25.959], [3.749, 10.067, 25.9], [7.248, 10.069, 25.908], [7.251, 2.01, 25.958], [3.75, 4.818, 25.905], [5.558, 9.545, 20.353], [8.518, 0.082, 19.756], [2.476, 9.53, 19.939], [8.99, 4.864, 23.952], [1.918, 9.533, 17.481], [8.999, 7.585, 24.144], [8.999, 0.863, 25.53], [5.498, 10.112, 23.946], [7.639, 3.522, 17.48], [3.564, 7.212, 14.763], [5.435, 0.355, 21.993], [0.134, 9.004, 22.267], [2.0, 6.112, 25.532], [7.706, 5.275, 20.253], [0.98, 6.827, 18.865], [8.989, 10.113, 23.946], [6.602, 1.243, 18.442], [7.248, 4.82, 25.913], [5.499, 4.864, 23.951], [5.501, 0.862, 25.532], [5.221, 4.009, 19.179], [5.422, 4.197, 21.359], [3.728, 3.672, 22.241], [3.75, 2.008, 25.958], [0.25, 3.448, 24.432], [0.693, 0.229, 16.321], [4.519, 2.007, 19.022], [1.997, 4.86, 23.95], [7.905, 7.968, 19.514], [3.752, 8.698, 24.429], [2.001, 2.333, 24.14], [5.5, 7.585, 24.146], [1.997, 10.108, 23.945], [5.875, 4.288, 17.252], [9.07, 4.205, 21.69], [0.248, 10.067, 25.898], [0.251, 7.26, 25.958], [4.542, 2.769, 14.366], [9.166, 3.04, 20.113], [0.25, 8.697, 24.428], [3.378, 0.961, 22.061], [7.25, 3.453, 24.435], [8.743, 10.113, 21.873], [7.251, 7.261, 25.96], [3.75, 3.449, 24.432], [7.462, 9.254, 17.033], [6.932, 9.864, 18.862], [0.252, 2.009, 25.957], [8.998, 6.114, 25.535], [5.502, 2.335, 24.146], [1.745, 4.551, 20.176], [4.301, 7.867, 20.656], [5.501, 6.113, 25.536], [9.0, 2.337, 24.144], [0.249, 4.818, 25.903], [3.842, 8.917, 22.286], [2.094, 2.531, 21.531], [5.388, 2.074, 20.826], [2.0, 7.582, 24.142], [0.316, 3.496, 22.309], [7.249, 8.702, 24.432], [3.727, 0.315, 13.975], [4.06, 0.084, 18.26], [7.659, 2.708, 14.2], [10.116, 1.629, 14.91], [8.25, 9.076, 15.706], [4.542, 2.74, 17.02], [2.371, 7.073, 21.179], [6.429, 6.236, 17.893], [3.05, 9.447, 18.502], [7.843, 6.355, 18.907], [1.153, 6.129, 20.366], [10.075, 6.026, 21.141], [3.841, 8.112, 18.594], [2.093, 6.547, 14.692], [8.995, 1.068, 12.451], [1.321, 10.144, 14.308], [2.741, 5.119, 14.3], [7.399, 8.825, 22.295], [7.831, 10.434, 14.855], [7.88, 7.895, 14.931], [2.424, 10.414, 13.326], [9.205, 6.028, 18.012], [1.241, 6.622, 15.868], [7.194, 3.774, 22.277], [2.019, 0.998, 12.273], [2.436, 1.408, 16.026], [9.736, 9.356, 16.012], [10.061, 1.29, 17.548], [8.641, 1.361, 14.063], [7.022, 9.134, 12.253], [0.772, 1.003, 21.496], [4.142, 1.603, 15.503]]}, "structure_after_r2SCAN": {"cell_angstrom": [10.5, 10.5, 31.0], "elements": "O Si O O O O O O O O O O O Si Si Si O O Si Si O O O O Si Si O Si Si O Si O Si O O O O Si O Si Si O O O Si O O O O O Si O O O O O O O Si O Si O Si O O Si Si Si Si O O O Hf O O Hf Hf O O O O O O O O O O O O Hf O O O Hf O Hf O O O O O O Hf O Hf O O Hf Hf Hf O O Hf O O O Hf Hf O O O O Hf O Hf Hf O Hf O Hf O Hf O O Hf Hf O O O Hf O O O Hf O O O O P O O O P Tc Tc O O P O O O O O O P O O O O O O O Tc O O Tc", "tags": "01100111000100001100110111110001100100111000001010010110000111100011001111121122222111212221111211212221112211212222112211212122112221122211121211111111111111111111111111111111", "positions_angstrom": [[9.02, 7.674, 5.921], [8.018, 7.908, 11.96], [3.38, 7.529, 10.488], [6.569, 7.898, 8.531], [5.704, 0.952, 7.573], [2.847, 9.234, 12.467], [7.313, 6.476, 12.244], [1.242, 3.199, 11.408], [7.184, 9.766, 5.983], [5.627, 4.313, 5.355], [6.888, 3.154, 7.24], [0.06, 5.455, 12.074], [9.786, 10.264, 5.881], [10.114, 6.482, 6.259], [3.222, 9.884, 6.201], [6.782, 3.162, 5.611], [9.508, 7.907, 12.598], [5.34, 5.423, 15.372], [4.653, 4.762, 6.621], [9.652, 3.538, 5.896], [5.672, 6.032, 10.237], [0.834, 7.502, 10.686], [3.261, 10.345, 7.753], [5.75, 2.64, 9.619], [6.041, 5.6, 11.76], [2.065, 6.846, 9.804], [2.185, 9.761, 9.97], [0.306, 7.056, 12.178], [9.175, 4.836, 8.518], [6.327, 1.685, 5.121], [5.993, 0.391, 6.049], [7.1, 10.209, 9.834], [3.324, 9.08, 10.91], [0.166, 2.249, 5.754], [3.303, 5.57, 6.196], [1.445, 7.228, 13.315], [5.41, 5.811, 7.587], [2.508, 6.942, 6.613], [4.759, 9.792, 10.841], [5.542, 2.67, 11.22], [7.709, 8.858, 9.183], [2.224, 7.022, 8.206], [3.272, 8.268, 6.121], [9.987, 6.098, 7.851], [8.67, 9.215, 6.412], [1.891, 0.118, 5.58], [8.363, 7.978, 10.361], [4.352, 3.371, 7.457], [6.183, 1.278, 11.799], [10.084, 5.055, 5.449], [0.534, 0.724, 6.283], [9.87, 4.332, 9.872], [1.067, 7.062, 5.902], [3.947, 2.76, 11.524], [6.286, 3.986, 11.784], [8.748, 9.251, 8.033], [8.274, 3.358, 5.04], [9.363, 3.619, 7.479], [5.638, 2.512, 8.046], [2.522, 1.742, 9.608], [6.27, 10.252, 11.226], [4.827, 5.93, 12.771], [0.626, 4.563, 10.85], [4.597, 10.316, 5.481], [0.81, 0.624, 7.913], [6.348, 6.304, 8.786], [2.477, 2.211, 11.163], [4.296, 5.934, 14.29], [2.168, 0.381, 8.803], [7.698, 5.417, 8.782], [5.304, 6.621, 20.753], [1.889, 5.262, 10.083], [8.732, 2.462, 18.401], [5.533, 0.864, 15.634], [7.45, 1.344, 21.953], [2.123, 1.265, 25.302], [2.013, 10.409, 21.653], [2.857, 2.705, 19.448], [3.872, 7.664, 25.733], [3.872, 10.471, 25.674], [7.371, 10.473, 25.682], [7.374, 2.414, 25.732], [3.873, 5.222, 25.679], [5.692, 10.015, 20.149], [8.658, 0.543, 19.528], [2.663, 9.901, 19.75], [9.113, 5.268, 23.726], [2.075, 9.895, 17.319], [9.122, 7.989, 23.918], [9.122, 1.267, 25.304], [5.621, 10.516, 23.72], [7.825, 3.912, 17.251], [3.554, 7.398, 14.667], [5.56, 0.802, 21.811], [0.271, 9.434, 22.026], [2.123, 6.516, 25.306], [7.882, 5.806, 20.078], [1.17, 7.31, 18.696], [9.112, 10.517, 23.72], [6.735, 1.708, 18.256], [7.37, 5.224, 25.687], [5.622, 5.268, 23.725], [5.624, 1.266, 25.305], [5.374, 4.425, 18.968], [5.544, 4.644, 21.207], [3.831, 4.118, 22.016], [3.872, 2.412, 25.732], [0.373, 3.852, 24.206], [0.825, 0.543, 16.192], [4.658, 2.441, 18.87], [2.12, 5.264, 23.723], [8.062, 8.454, 19.263], [3.874, 9.102, 24.203], [2.123, 2.737, 23.914], [5.623, 7.989, 23.92], [2.12, 10.512, 23.719], [6.073, 4.674, 17.096], [9.203, 4.679, 21.503], [0.37, 10.471, 25.671], [0.374, 7.664, 25.732], [4.642, 3.04, 14.157], [9.286, 3.554, 19.878], [0.373, 9.101, 24.202], [3.488, 1.414, 21.839], [7.373, 3.857, 24.209], [8.882, 10.506, 21.658], [7.374, 7.665, 25.734], [3.873, 3.853, 24.206], [7.515, 9.693, 16.832], [7.045, 10.336, 18.673], [0.374, 2.412, 25.731], [9.121, 6.518, 25.309], [5.625, 2.739, 23.92], [1.875, 4.973, 19.934], [4.463, 8.313, 20.463], [5.624, 6.517, 25.31], [9.123, 2.741, 23.918], [0.372, 5.222, 25.677], [3.979, 9.358, 22.072], [2.198, 2.983, 21.298], [5.517, 2.533, 20.655], [2.123, 7.986, 23.916], [0.431, 3.927, 22.079], [7.372, 9.106, 24.206], [3.865, 0.546, 13.848], [4.192, 0.521, 18.052], [7.893, 3.018, 13.968], [10.308, 1.835, 14.623], [8.353, 9.42, 15.567], [4.708, 3.094, 16.805], [2.563, 7.44, 21.016], [6.628, 6.632, 17.664], [3.231, 9.848, 18.314], [8.018, 6.828, 18.7], [1.325, 6.56, 20.173], [10.26, 6.487, 20.968], [4.054, 8.539, 18.38], [2.094, 6.722, 14.654], [9.102, 1.341, 12.175], [1.496, 10.258, 14.297], [2.741, 5.278, 14.332], [7.55, 9.206, 22.048], [7.994, 10.73, 14.598], [7.992, 8.198, 14.852], [2.569, 10.529, 13.285], [9.404, 6.458, 17.863], [1.244, 6.851, 15.822], [7.33, 4.205, 22.05], [2.047, 1.018, 12.191], [2.568, 1.74, 15.818], [9.824, 9.703, 15.911], [10.23, 1.699, 17.335], [8.814, 1.635, 13.8], [7.018, 9.192, 12.227], [0.903, 1.436, 21.221], [4.284, 1.944, 15.374]]}, "run_times": ["melt and quench of 2 cells with the learned potential PET-MAD, 64 runs (176 atoms): 3,109 to 8,227 s each on 4 vCPUs (AMD EPYC, Intel Xeon).", "r²SCAN relaxation, 126 runs (176 atoms): 161 to 2,006 s each on 16 vCPUs (AMD EPYC, Intel Xeon).", "HSE06 single point, 3 runs (176 atoms): 823 to 1,023 s each on 16 vCPUs (AMD EPYC)."]}